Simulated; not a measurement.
{"formula": "Hf2CuZn3", "space_group": "Fmmm", "property": "relaxed structure and formation energy", "method": {"name": "r²SCAN", "program": "dft", "known_error": "On alloys and other crystals with few anions or none in our tests, it missed measured formation enthalpies by 0.05 eV per atom and volumes by 1.5% on average. Its competing phases and elements may have used any of our builds. Put on one zero, their energies agreed within 0.13 meV per atom in nine of ten, but about one magnetic run in fifty ended in another state."}, "notes": ["A learned potential took the relaxation's first steps, and DFT finished it. No distortion of lower symmetry was looked for, except any that an order of spins or orbitals brings, so the crystal may be unstable against one.", "The values with spin–orbit coupling rest on a further run, with no atom moved. All the others leave it out.", "The hull is built from a list of measured and predicted phases of these elements, in the same method. Most of those were relaxed by a learned potential and then loosely by DFT, which in a few left the potential's cell as it was.", "In our tests the cohesive energies of 22 transition metals missed by 0.4 eV per atom on average, and a compound carries its elements' errors in proportion.", "The states at the Fermi level are averaged over about 0.1 eV.", "A label such as Hf1 counts that element's sites, in the structure's order.", "The formation energy is relative to hcp Hf, fcc Cu and hcp Zn.", "Our list of phases has no other structure of this formula, so none was compared."], "values": {"formation_energy_eV_per_atom": -0.229, "energy_above_hull_meV_per_atom": 43, "cohesive_energy_eV_per_atom": 3.73, "band_gap_eV": 0.0, "states_at_fermi_level_per_eV_per_atom": 0.66, "unenhanced_sommerfeld_coefficient_mJ_per_K2_per_mol_of_atoms": 1.56, "density_g_per_cm3": 10.58, "volume_Å3_per_atom": 16.13, "magnetic_order": "none", "formation_energy_with_spin_orbit_eV_per_atom": -0.228, "band_gap_with_spin_orbit_eV": 0.0, "states_at_fermi_level_with_spin_orbit_per_eV_per_atom": 0.67, "dimensions_of_bonding": 3, "is_polar": false, "nearest_neighbours_Å": {"Cu–Zn": 2.44, "Hf–Zn": 2.88}, "neighbours": {"Hf1": "8 Zn at 2.90 Å, 4 Cu at 2.90 Å and 2 Hf at 3.08 Å", "Hf2": "10 Zn (4 at 2.88 and 6 at 2.92 Å), 2 Cu at 2.89 Å and 2 Hf at 3.04 and 3.12 Å", "Cu": "5 Zn (3 at 2.44 and 2 at 3.08 Å) and 6 Hf (2 at 2.89 and 4 at 2.90 Å)", "Zn1": "3 Cu (1 at 2.44 and 2 at 3.08 Å), 2 Zn at 2.47 Å and 6 Hf (4 at 2.90 and 2 at 2.92 Å)", "Zn2": "1 Cu at 2.44 Å, 4 Zn (2 at 2.47 and 2 at 3.08 Å) and 6 Hf (2 at 2.88, 2 at 2.90 and 2 at 2.92 Å)"}, "shortest_distances_of_other_pairs_Å": {"Cu–Cu": 3.94}, "lowest_mixture_of_other_formulas": [{"formula": "HfZn2", "space_group": "Fd-3m", "share_of_atoms": 0.5, "formation_energy_eV_per_atom": -0.288, "structure_is_from": "the Materials Project"}, {"formula": "HfCuZn", "space_group": "P-62m", "share_of_atoms": 0.5, "formation_energy_eV_per_atom": -0.256, "structure_is_from": "Alexandria"}], "energy_above_that_mixture_meV_per_atom": 43}, "structure": {"cell": {"a": 6.166, "b": 8.513, "c": 14.751}, "sites": [["Hf", "8f", 0.25, 0.25, 0.25], ["Hf", "8g", 0.2467, 0, 0], ["Cu", "8i", 0, 0, 0.1668], ["Zn", "8i", 0, 0, 0.3325], ["Zn", "16m", 0, 0.2485, 0.0838]], "relaxed_in": "r²SCAN", "before_relaxation": {"source": "a calculated one from the Alexandria database", "space_group": "Fmmm", "cell": {"a": 6.129, "b": 8.675, "c": 14.957}, "sites": [["Hf", "8f", 0.25, 0.25, 0.25], ["Hf", "8g", 0.2466, 0, 0], ["Cu", "8i", 0, 0, 0.1666], ["Zn", "8i", 0, 0, 0.3323], ["Zn", "16m", 0, 0.2485, 0.0838]]}}, "notes_on_the_results": {"notes": ["No lower state came from starting with parallel or opposed spins."]}, "run_times": {"relaxation_and_ground_state": ["The learned potential PET-MAD, first guess at the structure, which DFT may not use (12 atoms): 8 s on 4 vCPUs (Intel Xeon).", "r²SCAN single point, 9 runs (12 atoms): from 19 s (189 k-points, light settings) to 1.9 min (189 k-points, spin-polarised, light settings) on 4 vCPUs (Intel Xeon), summing to 9.1 min.", "r²SCAN single point, 3 runs: from 13 s (12 atoms, 504 k-points) to 44 s (12 atoms, 189 k-points, spin-polarised, light settings) on 16 vCPUs (Intel Xeon), summing to 80 s.", "r²SCAN relaxation (12 atoms, 245 k-points, 4 steps): 15 s on 16 vCPUs (Intel Xeon).", "r²SCAN single point with band energies (12 atoms, 240 k-points, bands at 206 k-points): 27 s on 16 vCPUs (Intel Xeon).", "r²SCAN single point with density of states (12 atoms, 96 k-points, 768-point k-mesh for the density of states): 24 s on 16 vCPUs (Intel Xeon).", "r²SCAN+SOC single point with density of states (12 atoms, 96 k-points, 768-point k-mesh for the density of states): 69 s on 16 vCPUs (Intel Xeon).", "Together these used 94 vCPU-minutes."]}}